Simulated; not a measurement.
{"formula": "VRh2Ir", "space_group": "Cmcm", "property": "Mössbauer parameters", "of": {"nucleus": "193Ir"}, "method": {"name": "r²SCAN", "program": "dft", "known_error": "These runs use's own PAW data, which differ from the ground state's."}, "notes": ["Spin–orbit coupling is left out, which can move the gradients at and beside Ir. In our tests it moved some heavy elements' by next to nothing, and Bi's in Bi₂Se₃ by over half.", "Where the asymmetry is near 1, the signs and Vzz's axis say little."], "values": {"sites": {"Ir": {"isomer_shift_mm_per_s": 1.14, "quadrupole_splitting_mm_per_s": 1.33, "Vzz_1e21_V_per_m2": 7.51, "asymmetry": 0.97, "Vzz_axis": "along a (towards a neighbouring V)"}}}, "structure": {"cell": {"a": 5.372, "b": 9.376, "c": 4.298}, "sites": [["V", "4c", 0, 0.169, 0.25], ["Rh", "8g", 0.2491, 0.9169, 0.25], ["Ir", "4c", 0, 0.6678, 0.25]], "relaxed_in": "r²SCAN", "starting_structure": "a calculated one from the Open Quantum Materials Database"}, "ground_state": {"method": "r²SCAN", "program": "dft", "energy_above_hull_meV_per_atom": 0, "magnetic_order": "none"}, "notes_on_the_results": {"notes": ["The parameters are for atoms at rest. Velocities are for the γ ray of 73 keV. The splitting has the sign of eQVzz, for the ground level's tabulated quadrupole moment Q of +751 mb (Stone, IAEA, INDC(NDS)-0833, 2021).", "By Löwdin's projections in the DFT code, Ir's d orbitals hold 7.88 electrons, and dxy + dx²−y² − (dxz + dyz)/2 − dz² is 0.00, with z along the axis of Vzz. These counts move charge from anions to cations, so they compare only between sites with like neighbours, and to about 0.03 electron. A positive imbalance makes Vzz more positive, but uneven p orbitals, which aren't counted, often outweigh it.", "The isomer shift is against Ir metal, from the density at the nucleus by a straight line that is fitted to the measured shifts of 7 sites. So few sites make the known error itself unsure, and five of them are complex ions, which we calculated in salts of our own choice."]}, "run_times": {"this_property": ["r²SCAN single point with electric field gradients (8 atoms, 3,510 k-points): 2.0 min on 4 vCPUs (Intel Xeon).", "r²SCAN single point with electric field gradients on a coarser k-mesh as a check (8 atoms, 1,728 k-points): 37 s on 4 vCPUs (Intel Xeon).", "r²SCAN single point (8 atoms, 864 k-points): 52 s on 4 vCPUs (Intel Xeon).", "Together these used 14 vCPU-minutes."]}}